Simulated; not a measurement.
{"material": "amorphous Mg₀.₆Si₀.₄O₁.₂N₀.₁₃ on 4H-SiC", "family": "amorphous insulators on GaN and silicon carbide", "design": {"channel": "4H-SiC", "host": "Mg", "guest": "Si", "share": 0.4, "nitrogen": 0.1}, "what": "one cell of amorphous Mg₀.₆Si₀.₄O₁.₂N₀.₁₃", "formula": "Mg33N8O65Si22", "method": "Quenched from the melt with the learned potential PET-MAD, which also gave the vibrations, and relaxed with its cell in r²SCAN (our DFT code). The gap with vibrations is from one snapshot, so its difference from the gap at rest is noisy. A gap is at Γ. It passes over one filled level for every 20 anions, and up to as many empty ones that are spread over fewer than ten atoms. The optical permittivity is from r²SCAN in VASP.", "check_against_measurements": {"summary": "Barriers for holes were compared with 18 photoemission values from three groups, mostly of simple oxides on GaN. A change of insulator within one group's values was 0.63 eV off, against 1.03 eV for predicting no change, but among the metal oxides alone it was hardly better than predicting no change. Barriers for electrons failed the same check (1.6 eV off, no better than no change), and oxynitrides, the interface's own dipole and the other properties are unchecked.", "properties": {"barrier for holes": {"bar": "missed, with an error in a change of 0.63 eV, where 0.5 was allowed and predicting no change gives 1.03", "least_change_taken_as_resolved": "0.65 eV"}}, "failed": {"barrier for electrons": "an error in a change of 1.63 eV, against a bar of 0.50 and 1.60 for predicting no change"}}, "known_limit": "Against 12 measured cases on GaN and SiC, ten of this method's conduction edges were within about 0.8 eV, as often high as low. MgO's was about 3 eV too low, and that of an oxide of Al and Ti 1.5 eV too high. So a change in the barrier for electrons between insulators was no better than predicting none.", "caveats": ["By our own rule, a cell is partly crystallised if its cations' strongest Bragg peak is over half a perfect crystal's. Glassy ones have 0.15 to 0.4 of it, and some lie between.", "The hybrid's gaps of these glasses can miss those of real films by about 2 eV either way. Silica's is 9.9 eV against a measured 8.9 (Afanas'ev and Stesmans, 2000), and MgO's barriers on GaN are 2.3 eV for holes and 0.1 for electrons, against a measured 1.2 and 2.8 (Supardan and colleagues, 2019)."], "quench_ps": 13.8, "partly_crystallised": false, "density_g_cm3": 2.677, "optical_permittivity_zz": 2.633, "gap_ev": {"r2scan": 3.617, "hse06": 4.563, "dielectric_dependent_pbe0": 6.441, "dielectric_dependent_pbe0_with_vibrations": 6.392}, "cations": {"Mg": {"anions_around": 4.424, "median_bond_angstrom": 2.024}, "Si": {"anions_around": 4.0, "median_bond_angstrom": 1.64}}, "largest_force_left_ev_angstrom": 0.033, "structure_from_learned_potential": {"lattice_angstrom": [[11.713, 0.0, 0.0], [0.0, 11.713, 0.0], [0.0, 0.0, 11.713]], "sites_fractional": [["O", 0.366, 0.9099, 0.4702], ["O", 0.1598, 0.7507, 0.4359], ["Mg", 0.9286, 0.968, 0.621], ["O", 0.5175, 0.7398, 0.5047], ["O", 0.1937, 0.1078, 0.7151], ["Mg", 0.91, 0.1987, 0.185], ["O", 0.5704, 0.921, 0.5939], ["O", 0.9649, 0.2921, 0.6319], ["O", 0.8272, 0.2459, 0.3257], ["Mg", 0.9271, 0.3837, 0.3217], ["O", 0.4303, 0.7674, 0.7542], ["Mg", 0.2686, 0.7692, 0.8061], ["O", 0.4139, 0.3672, 0.4491], ["Mg", 0.3592, 0.0568, 0.3826], ["O", 0.0471, 0.9418, 0.059], ["Mg", 0.105, 0.2022, 0.6021], ["O", 0.7043, 0.6273, 0.6122], ["Si", 0.4993, 0.8793, 0.4844], ["Mg", 0.6413, 0.0682, 0.6026], ["O", 0.2369, 0.2805, 0.5379], ["Mg", 0.8703, 0.3546, 0.7609], ["Mg", 0.2412, 0.6246, 0.5303], ["Mg", 0.5844, 0.7583, 0.66], ["Mg", 0.1897, 0.0158, 0.9985], ["O", 0.9043, 0.558, 0.0703], ["O", 0.0078, 0.0721, 0.2506], ["Mg", 0.6392, 0.3634, 0.1559], ["O", 0.4115, 0.3039, 0.6746], ["N", 0.9125, 0.3604, 0.9358], ["Si", 0.1359, 0.751, 0.3], ["Mg", 0.2002, 0.3807, 0.4058], ["O", 0.7933, 0.6821, 0.2425], ["O", 0.5649, 0.5365, 0.4332], ["O", 0.8986, 0.4899, 0.4448], ["O", 0.6425, 0.9251, 0.1521], ["O", 0.7508, 0.9794, 0.8839], ["O", 0.2686, 0.6865, 0.9545], ["O", 0.2147, 0.689, 0.2108], ["Mg", 0.4884, 0.1532, 0.147], ["Mg", 0.191, 0.5992, 0.0782], ["Si", 0.1233, 0.9926, 0.7446], ["Si", 0.7678, 0.8495, 0.8339], ["O", 0.44, 0.0203, 0.2354], ["Si", 0.6928, 0.2251, 0.3552], ["Si", 0.4731, 0.0366, 0.9244], ["Si", 0.5225, 0.4132, 0.3806], ["Mg", 0.7382, 0.4886, 0.4856], ["N", 0.3852, 0.2846, 0.0946], ["O", 0.694, 0.147, 0.4655], ["O", 0.8112, 0.1753, 0.0538], ["O", 0.259, 0.4044, 0.2471], ["O", 0.7617, 0.4615, 0.218], ["O", 0.9019, 0.8778, 0.2325], ["O", 0.0319, 0.6913, 0.8429], ["Mg", 0.0061, 0.6231, 0.4528], ["Si", 0.3746, 0.2673, 0.5459], ["O", 0.3486, 0.5063, 0.8567], ["O", 0.9935, 0.015, 0.7945], ["O", 0.876, 0.7655, 0.4419], ["O", 0.8045, 0.0783, 0.6446], ["Si", 0.7893, 0.2885, 0.9664], ["N", 0.4916, 0.8967, 0.9483], ["Si", 0.0188, 0.9437, 0.1936], ["O", 0.9775, 0.632, 0.623], ["Si", 0.3695, 0.41, 0.1619], ["Mg", 0.7081, 0.031, 0.0387], ["Si", 0.9758, 0.4321, 0.0393], ["N", 0.0748, 0.268, 0.3471], ["Si", 0.0731, 0.6271, 0.7268], ["Si", 0.5142, 0.7881, 0.862], ["N", 0.6499, 0.7706, 0.8184], ["Mg", 0.3782, 0.665, 0.2248], ["O", 0.363, 0.6249, 0.3843], ["O", 0.7578, 0.4174, 0.641], ["O", 0.4975, 0.6646, 0.947], ["O", 0.0992, 0.9237, 0.626], ["O", 0.397, 0.5696, 0.5909], ["N", 0.3657, 0.5384, 0.0936], ["O", 0.0087, 0.6889, 0.2889], ["Si", 0.4588, 0.6176, 0.4793], ["O", 0.1906, 0.0578, 0.3979], ["Mg", 0.6405, 0.5257, 0.9295], ["Mg", 0.8411, 0.0891, 0.8035], ["Mg", 0.1964, 0.91, 0.4904], ["Mg", 0.3394, 0.1772, 0.779], ["O", 0.4275, 0.1505, 0.5006], ["O", 0.1228, 0.8838, 0.2632], ["O", 0.1753, 0.9121, 0.848], ["Mg", 0.0102, 0.4466, 0.5822], ["Si", 0.532, 0.914, 0.2363], ["O", 0.5662, 0.1112, 0.0054], ["Mg", 0.1428, 0.2957, 0.1883], ["O", 0.645, 0.3523, 0.4046], ["O", 0.571, 0.9115, 0.3708], ["Mg", 0.429, 0.4678, 0.7179], ["O", 0.855, 0.7968, 0.9307], ["O", 0.9953, 0.0966, 0.4908], ["O", 0.6189, 0.2113, 0.2399], ["Mg", 0.0092, 0.8586, 0.9037], ["Si", 0.7838, 0.5777, 0.15], ["O", 0.8367, 0.8484, 0.7079], ["Mg", 0.5949, 0.7734, 0.0708], ["O", 0.192, 0.6835, 0.6835], ["N", 0.3405, 0.0873, 0.9576], ["Si", 0.2925, 0.2176, 0.004], ["O", 0.1728, 0.1804, 0.0709], ["O", 0.6889, 0.6237, 0.0615], ["Si", 0.3743, 0.595, 0.9596], ["O", 0.7639, 0.2309, 0.8365], ["Mg", 0.594, 0.2312, 0.8832], ["Si", 0.7061, 0.5256, 0.7109], ["Si", 0.8856, 0.7606, 0.3054], ["O", 0.7884, 0.545, 0.8204], ["Mg", 0.8576, 0.1907, 0.5337], ["O", 0.085, 0.4882, 0.7442], ["O", 0.1314, 0.5111, 0.4811], ["Mg", 0.8873, 0.6369, 0.9133], ["Mg", 0.841, 0.7233, 0.6019], ["O", 0.1052, 0.4755, 0.0113], ["O", 0.2617, 0.2868, 0.8864], ["O", 0.9819, 0.3572, 0.158], ["Si", 0.0721, 0.129, 0.3756], ["O", 0.5822, 0.5031, 0.7666], ["N", 0.6638, 0.3589, 0.9896], ["O", 0.4834, 0.7877, 0.2006], ["O", 0.5005, 0.109, 0.8013], ["O", 0.4938, 0.4211, 0.2448], ["Mg", 0.1901, 0.4329, 0.8646]]}, "structure_after_r2scan": {"lattice_angstrom": [[11.649, -0.015, 0.124], [-0.015, 11.779, -0.004], [0.124, -0.004, 11.627]], "sites_fractional": [["O", 0.3682, 0.9101, 0.4693], ["O", 0.1586, 0.7502, 0.4358], ["Mg", 0.9282, 0.9669, 0.6165], ["O", 0.5207, 0.7414, 0.5003], ["O", 0.1954, 0.105, 0.713], ["Mg", 0.9071, 0.1973, 0.1864], ["O", 0.5699, 0.921, 0.5941], ["O", 0.9638, 0.2902, 0.6315], ["O", 0.825, 0.2435, 0.3319], ["Mg", 0.9333, 0.3769, 0.3283], ["O", 0.4289, 0.7682, 0.7544], ["Mg", 0.2659, 0.7659, 0.8051], ["O", 0.4106, 0.3706, 0.4486], ["Mg", 0.3603, 0.0563, 0.3815], ["O", 0.0474, 0.9414, 0.0587], ["Mg", 0.1035, 0.2, 0.6032], ["O", 0.7021, 0.6265, 0.6117], ["Si", 0.5024, 0.8806, 0.4827], ["Mg", 0.6346, 0.0697, 0.6195], ["O", 0.2345, 0.2836, 0.5425], ["Mg", 0.8736, 0.3589, 0.763], ["Mg", 0.2416, 0.6232, 0.5292], ["Mg", 0.5827, 0.758, 0.6585], ["Mg", 0.1912, 0.0161, 0.995], ["O", 0.907, 0.558, 0.0764], ["O", 0.0069, 0.0712, 0.2512], ["Mg", 0.6402, 0.3599, 0.1586], ["O", 0.4131, 0.3044, 0.6737], ["N", 0.9123, 0.3633, 0.9383], ["Si", 0.1361, 0.7518, 0.2994], ["Mg", 0.202, 0.3797, 0.4062], ["O", 0.7917, 0.6812, 0.2471], ["O", 0.5661, 0.5379, 0.4284], ["O", 0.9005, 0.4894, 0.4435], ["O", 0.6468, 0.9275, 0.1478], ["O", 0.7497, 0.9818, 0.8813], ["O", 0.268, 0.687, 0.9564], ["O", 0.2182, 0.6911, 0.2101], ["Mg", 0.489, 0.1539, 0.1464], ["Mg", 0.1896, 0.598, 0.0806], ["Si", 0.1236, 0.9909, 0.7433], ["Si", 0.7674, 0.852, 0.8336], ["O", 0.4409, 0.0186, 0.232], ["Si", 0.6883, 0.2234, 0.3616], ["Si", 0.4769, 0.0376, 0.9186], ["Si", 0.5215, 0.4149, 0.3791], ["Mg", 0.7386, 0.4895, 0.4828], ["N", 0.3857, 0.2842, 0.0913], ["O", 0.6856, 0.1489, 0.4749], ["O", 0.8101, 0.1774, 0.0544], ["O", 0.2576, 0.4041, 0.2451], ["O", 0.7546, 0.4628, 0.2208], ["O", 0.9011, 0.8767, 0.2342], ["O", 0.0275, 0.6886, 0.8471], ["Mg", 0.0073, 0.622, 0.4531], ["Si", 0.3727, 0.2698, 0.5456], ["O", 0.346, 0.5082, 0.8556], ["O", 0.9947, 0.0163, 0.7966], ["O", 0.8769, 0.7657, 0.445], ["O", 0.8031, 0.0748, 0.6459], ["Si", 0.7891, 0.2902, 0.9671], ["N", 0.4907, 0.8995, 0.9477], ["Si", 0.0185, 0.9433, 0.1946], ["O", 0.9753, 0.6291, 0.625], ["Si", 0.37, 0.4095, 0.1592], ["Mg", 0.7089, 0.0355, 0.036], ["Si", 0.9758, 0.4321, 0.0428], ["N", 0.0766, 0.2653, 0.3495], ["Si", 0.0689, 0.6239, 0.7296], ["Si", 0.5123, 0.79, 0.862], ["N", 0.6494, 0.7736, 0.8167], ["Mg", 0.3822, 0.6657, 0.2217], ["O", 0.3645, 0.6264, 0.3829], ["O", 0.7613, 0.4192, 0.6407], ["O", 0.4973, 0.6666, 0.9463], ["O", 0.0992, 0.9222, 0.625], ["O", 0.3998, 0.572, 0.5907], ["N", 0.3677, 0.5375, 0.0921], ["O", 0.0091, 0.6889, 0.287], ["Si", 0.4609, 0.6201, 0.4766], ["O", 0.1913, 0.0565, 0.3963], ["Mg", 0.639, 0.524, 0.9318], ["Mg", 0.8436, 0.0916, 0.8027], ["Mg", 0.1978, 0.909, 0.4885], ["Mg", 0.3406, 0.1752, 0.7756], ["O", 0.4232, 0.1534, 0.4977], ["O", 0.1223, 0.8839, 0.2633], ["O", 0.1752, 0.9101, 0.8462], ["Mg", 0.0091, 0.4449, 0.5811], ["Si", 0.535, 0.9145, 0.2332], ["O", 0.5663, 0.1137, 0.0009], ["Mg", 0.143, 0.2942, 0.1877], ["O", 0.6417, 0.352, 0.4063], ["O", 0.5749, 0.9139, 0.3676], ["Mg", 0.4298, 0.468, 0.7167], ["O", 0.8503, 0.8006, 0.9342], ["O", 0.9934, 0.0937, 0.4915], ["O", 0.6176, 0.2087, 0.2442], ["Mg", 0.0073, 0.8578, 0.9044], ["Si", 0.7829, 0.5775, 0.1538], ["O", 0.8422, 0.8478, 0.7094], ["Mg", 0.6034, 0.776, 0.0665], ["O", 0.1895, 0.679, 0.6845], ["N", 0.3426, 0.09, 0.9481], ["Si", 0.2935, 0.2177, 0.0003], ["O", 0.1738, 0.1782, 0.07], ["O", 0.6954, 0.6253, 0.0589], ["Si", 0.3738, 0.596, 0.9585], ["O", 0.7668, 0.2335, 0.8361], ["Mg", 0.5948, 0.2358, 0.8799], ["Si", 0.7064, 0.5257, 0.7112], ["Si", 0.8851, 0.7598, 0.3074], ["O", 0.7871, 0.5479, 0.8208], ["Mg", 0.8539, 0.1883, 0.5353], ["O", 0.0794, 0.4855, 0.7465], ["O", 0.1322, 0.5103, 0.4798], ["Mg", 0.8787, 0.6398, 0.9204], ["Mg", 0.8407, 0.7219, 0.6054], ["O", 0.1075, 0.4724, 0.0144], ["O", 0.2615, 0.2872, 0.8837], ["O", 0.98, 0.3555, 0.1609], ["Si", 0.0725, 0.1269, 0.3756], ["O", 0.582, 0.4995, 0.7689], ["N", 0.6624, 0.359, 0.9905], ["O", 0.489, 0.7879, 0.1985], ["O", 0.5109, 0.1074, 0.7921], ["O", 0.4932, 0.4194, 0.2428], ["Mg", 0.1882, 0.4315, 0.8638]]}, "run_times": ["r²SCAN and HSE06 on the channel's crystal in our DFT code (8 atoms): 8 s on 16 vCPUs (Intel Xeon).", "melt, quench and vibrations of the glass with PET-MAD, 6 runs (128 atoms): 2,172 to 3,231 s each on 4 vCPUs (AMD EPYC).", "r²SCAN relaxation of the glass in our DFT code, 6 runs (128 atoms): 153 to 487 s each on 16 vCPUs (AMD EPYC, Intel Xeon).", "levels of the glass in our DFT code, once with HSE06 and twice with dielectric-dependent PBE0, 6 runs (128 atoms): 272 to 556 s each on 16 vCPUs (AMD EPYC).", "melt and quench of the insulator on the channel with PET-MAD, 10 runs (296 atoms): 1,374 to 2,069 s each on 16 vCPUs (AMD EPYC).", "r²SCAN relaxation of the stack in our DFT code, 10 runs (392 atoms): 215 to 770 s each on 16 vCPUs (AMD EPYC, Intel Xeon)."]}